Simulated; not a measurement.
{"formula": "MnPd5In4", "space_group": "P4/mmm", "property": "optical response and colour of a metal", "method": {"name": "r²SCAN", "program": "dft", "known_error": "In our tests on 21 metals, its reflectance near 633 nm missed the measured one by 4 percentage points in the median, but by 19 to 28 in copper, TiN and AuAl₂, and in an earlier test by 38 in VN."}, "notes": ["The spectrum is that of independent particles, without local fields or spin–orbit coupling. The free electrons' damping isn't calculated, but taken as 0.1 eV. The transitions between bands are smeared by 0.1 eV, and their lifetimes, which would smooth peaks and dips, are left out.", "A reflectance is a flat surface's at normal incidence, and the colour is that of its mirror reflection in daylight. They and ε are means over polarisations. The film is free-standing and has that mean ε, and the sunlight is AM1.5G. The sphere is far smaller than the wavelength, and a value for a range is a mean over photon energy.", "These are the figures of the magnetic order that is given, and can change much with that order. The plasma energy and colour can be far off if the moments are false.", "The lowest plasmon is taken as the first energy at which ε₁ rises through zero with an ε₂ under 2, or under 5 if that zero is sharp. The strongest peak of energy loss can lie far higher. Over 8 eV ε₁ often grazes zero, so the plasmon can be many eV wide, and another zero could have counted. Its energy hasn't been tested against measurement.", "The remaining notes are on the crystal's structure and ground state.", "r²SCAN can give a metal moments that are too large, or that the real one lacks, and can choose the wrong order."], "structure": {"cell": {"a": 3.249, "c": 16.066}, "sites": [["Mn", "1a", 0, 0, 0], ["Pd", "1d", 0.5, 0.5, 0.5], ["Pd", "2h", 0.5, 0.5, 0.0922], ["Pd", "2h", 0.5, 0.5, 0.2946], ["In", "2g", 0, 0, 0.1919], ["In", "2g", 0, 0, 0.3972]], "relaxed_in": "r²SCAN", "starting_structure": "a calculated one from the Alexandria database"}, "values": {"unscreened_plasma_energy_of_free_electrons_eV": 6.7, "least_unscreened_plasma_energy_over_polarisations_eV": 6.03, "polarisation_of_plasmon_and_onset": "across c", "lowest_plasmon_eV": 11.65, "interband_onset_eV": null, "reflectance_percent": {"450 nm": 42, "550 nm": 46, "633 nm": 61, "650 nm": 64}, "permittivity_at_633_nm": {"ε1": -6.2, "ε2": 7.3}, "interband_ε2": {"0.5 eV": 59, "0.75 eV": 25, "1 eV": 17, "1.25 eV": 9.1, "1.5 eV": 7.4, "2 eV": 6.7, "3 eV": 8.1, "5 eV": 7.1}, "plasmonic_quality_−ε1/ε2_at_633_nm": 0.85, "colour_CIELAB": {"L*": 75, "a*": 7, "b*": 7, "C*": 10}, "sunlight_absorbed_by_an_opaque_piece_percent": 32, "daylight_through_a_10_nm_film_percent": 45, "width_of_hyperbolic_range_eV": 0.0, "absorption_of_a_small_sphere_in_water_um2_per_um3": {"400 to 700 nm": 29, "700 to 1350 nm": 4.5}, "mean_interband_ε2_from_800_to_2500_nm": 20}, "ground_state": {"method": "r²SCAN", "program": "dft", "energy_above_hull_meV_per_atom": 18, "magnetic_order": "ferromagnetic"}, "notes_on_the_results": {"notes": ["The free electrons' plasma energy is 6.70 eV (7.0 across c and 6.0 along c). The plasmon is given for light polarised across c, where the crystal conducts best. That polarisation's ε₁ first rises through zero at 3.32 eV, but with an ε₂ of 7.6 that is too damped to count as a plasmon. The lowest zero that is sharp, or has little loss, is the plasmon at 11.65 eV.", "Up to 8 eV, the mean ε₂ of the transitions between bands has local peaks of 8.6 at 2.5 eV and 8.7 at 4.5 eV. For light polarised across c, the ε₂ of the transitions between bands is already over 1 at 0.3 eV, the lowest energy that is looked at, so no onset is given. A clear window, in which it stays under 1 just above the plasmon, is looked for only where the plasmon lies under 5 eV.", "At 633 nm, by axis, ε is −5.0 + 7.9i across c and −8.6 + 5.9i along c. Depending on the polarisation, it reflects 56% across c and 71% along c, a contrast of 15 points.", "The absorption of a small sphere of it in water has no strong, clear peak between 0.5 and 5 eV, but rises to 61 μm² per μm³ by 5 eV. The sphere's plasmon needs ε₁ near −3.5 and a small ε₂.", "From 2.85 eV to 3.32 eV, ε₁ is negative for one polarisation and positive for another, and that is the widest of several such stretches. But to count as hyperbolic it has to be larger in size than ε₂ in both, and no such range is 0.05 eV wide. Within that stretch it comes nearest at 3.08 eV, where ε is −0.50 + 8.1i across c and 0.17 + 8.2i along c."]}, "run_times": {"this_property": ["r²SCAN single point with independent-particle optics (10 atoms, 648 k-points, 165 bands, k·p interpolation between the k-points, spin-polarised): 1.9 min on 16 vCPUs (AMD EPYC)."]}}